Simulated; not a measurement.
{"formula": "LiAl(NH2)4", "space_group": "P2_1/c", "property": "point defect", "of": {"defect": "Si on Al's site"}, "method": {"name": "HSE06 supercell at one k-point, with the atoms held where r²SCAN+rVV10 left them after a search in PBEsol, and corrected for its size", "program": "VASP 6.6.1, with our DFT code for the band gap and the permittivities, and pydefect 0.10.1 for the correction"}, "notes": ["Charges from +1 to −1 were calculated, in a supercell of 112 atoms whose images lie 10.1 Å apart. There, at one mean-value k-point, away from Γ, VASP relaxed twelve defect structures with PBEsol, and then, with r²SCAN+rVV10, the best at each charge that the defect held. A relaxation stops, often at its first step in the second functional, once it is predicted to gain under 4 meV more in the first or 8 meV in the second, and that gain is counted. One that runs out of steps may have up to 50 meV left. The size correction (after Kumagai and Oba) uses a static permittivity of 3.7 to 4.4 by axis.", "Only the nearest neighbours are listed, so longer bonds may be left out.", "The remaining notes are on the crystal's structure and ground state.", "The gap in r²SCAN+rVV10 is typically 20 to 30% too narrow, by our tests."], "caution": "Some of these results are doubtful; see the notes after them.", "values": {"host_band_gap_eV": 5.01, "stable_charges": [1, 0], "further_charges_may_be_stable": true, "transition_levels": [{"charges": "+1/0", "above_valence_band_eV": null, "below_conduction_band_eV": null}]}, "structure": {"cell": {"a": 7.173, "b": 7.07, "c": 11.601, "beta": 126.99}, "sites": [["Li", "4e", 0.1507, 0.0384, 0.3772], ["Al", "4e", 0.3631, 0.7373, 0.3569], ["N", "4e", 0.2063, 0.5404, 0.2252], ["N", "4e", 0.2578, 0.7409, 0.969], ["N", "4e", 0.2618, 0.5381, 0.75], ["N", "4e", 0.3113, 0.2382, 0.017], ["H", "4e", 0.1023, 0.6953, 0.4274], ["H", "4e", 0.1421, 0.5592, 0.6422], ["H", "4e", 0.2088, 0.5474, 0.1385], ["H", "4e", 0.2368, 0.2498, 0.5686], ["H", "4e", 0.2461, 0.115, 0.9605], ["H", "4e", 0.2525, 0.0942, 0.7633], ["H", "4e", 0.3657, 0.7203, 0.5742], ["H", "4e", 0.3913, 0.038, 0.2605]], "relaxed_in": "r²SCAN+rVV10", "starting_structure": "a calculated one from the Open Quantum Materials Database"}, "ground_state": {"method": "r²SCAN+rVV10", "program": "our DFT code", "energy_above_hull_meV_per_atom": 0, "magnetic_order": "none"}, "notes_on_the_results": {"notes": ["VASP then ran HSE06 on three of the defect's structures and on the perfect cell, with the atoms held. Those are the states that were stable in r²SCAN or might become so, and the hybrid hasn't tested any other charge. The valence-band top is the perfect cell's highest level, moved by r²SCAN's step from its k-point to the true top, and the gap of 5.0 eV is HSE06's by our DFT code.", "As the Fermi level rises through the gap, the defect's charge goes from +1 to 0. (+1/0) isn't settled: at a charge of 0, no state was found that holds its electron, but with a calculated band mass of 0.49 free-electron masses that would be bound too tightly for a hydrogen-like model. It isn't known whether the defect can turn negative.", "Counting from the valence-band top, the study from r²SCAN+rVV10's energies, in the same gap, has (+1/0) not settled.", "At a charge of +1, it has 4 N at 1.73 Å, where Al had 4 N at 1.87 Å.", "In HSE06 some of the charge is in a band at a charge of 0, so that state is left out.", "These further numbers aren't settled. A state at a charge of 0 isn't counted, since some of the charge is in a band. If it is counted, then by HSE06's own states, at +1, 0 and −1, (+1/0) lies 0.16 eV below the conduction-band bottom. The energy of so spread an electron depends on the cell. At its one k-point, the perfect crystal's lowest empty level lies 0.50 eV above the conduction-band bottom, and the electron gains up to 0.14 eV by exchange with itself.", "HSE06 often makes so wide a gap too narrow, by a few tenths of an eV or, in the widest, by over 2 eV, so levels may lie further from one edge or both than is given, and one just inside the true gap may be missed.", "The remaining notes are on the crystal's structure and ground state.", "Learned potentials relaxed some other structures of this formula and put them higher, and DFT didn't calculate them, so one may still be lower."], "on_the_method": {"known_error": "Twenty donors' levels were 0.13 eV from measured ones on average, but the eight deeper than 0.1 eV were 0.3 off and the worst 1.2."}}, "run_times": {"this_property": ["Our DFT code, r²SCAN single point, 2 runs (56 atoms): 7 s (96 k-points) and 12 s (24 k-points) on 16 vCPUs.", "Our DFT code, r²SCAN single point with band energies, 3 runs (56 atoms): from 5 s (24 k-points, bands at 5 k-points) to 14 s (48 k-points, bands at 4 k-points) on 16 vCPUs, summing to 28 s.", "Our DFT code, HSE06 single point (56 atoms, 12 k-points): 1.9 min on 16 vCPUs (Intel Xeon).", "Our DFT code, r²SCAN DFPT Γ-point phonons, permittivity and Born charges with their ground state (56 atoms, 24 k-points, further k-points of its own for the field's response): 1.9 min on 16 vCPUs (Intel Xeon).", "pydefect, finite-size charge corrections, 13 runs: 2 to 3 s each on 4 vCPUs (AMD EPYC), summing to 27 s.", "Its runs, timed or not, include those on the perfect crystal, and the semilocal search for the defect's structures."]}}